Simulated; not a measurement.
{"subject": "Diffusion of one B adatom on bare α-quartz SiO₂(0001), closed by siloxane bridges", "series": ["Adatoms on bare α-quartz SiO₂(0001), closed by siloxane bridges, in which the adatom changes", "B adatoms on bare faces of compounds and semiconductors, in which the substrate changes"], "substrate": "The cell has H₁₄O₇₇Si₃₅ and one adatom, in 12.88 × 12.88 Å at 120°, and is 23.4 Å high. The slab was cut from the bulk crystal, with five planes of Si. Its lowest layers are held at the bulk's places, and their cut bonds are capped with OH. Its top was annealed with the learned potential PET-MAD-S 1.6, and r²SCAN+rVV10 then chose among several forms. Its lattice constants are r²SCAN+rVV10's. Its highest filled level lies at its back. The clean slab was relaxed in each semilocal method, also from one random shake, which found nothing lower by over 0.02 eV.", "method": {"r²SCAN+rVV10": "Plane-wave PAW in the DFT code, with a cutoff of 570 eV (the middle of a smooth one), 2 × 2 k-points centred on Γ, Gaussian smearing of 0.01 eV extrapolated to zero, and a dipole correction. Spin is collinear, with a free moment. Each site and saddle is converged to 0.03 eV/Å on DFT's own forces, and each saddle's DFT curvature along its path is negative or nearly zero, unless a doubt says otherwise. Forces had an SCF tolerance of 1e-6 eV an atom, which is looser than the default. Each energy had the default, and the program's search for lower electronic states.", "rev-vdW-DF2": "Converged in the same way in the same cell, with a cutoff of 510 eV. Its points began at r²SCAN+rVV10's, and it had no search of its own for other sites or paths.", "PBEsol": "Converged in the same way in the same cell, with a cutoff of 510 eV. Its points began at r²SCAN+rVV10's, and it had no search of its own for other sites or paths.", "HSE06+D3(BJ)": "Single points on r²SCAN+rVV10's structures, at 510 eV, with the search for lower electronic states. D3 has its published weights, under which its coefficients can jump along a path, so the barriers are HSE06's without it. Only each route's highest saddle was repeated.", "search": "The learned potential PET-MAD-S v1.6.0, corrected to this case's 289 r²SCAN+rVV10 points, proposed the structures. From 18 unlike places it found 20 sites and traced 68 paths between sites. Exchange with the surface's atoms isn't covered. Every energy here is DFT's, but which sites a saddle joins, and the stability of each point in other directions, rest on that corrected potential. Routes that stop at a minimum beneath the surface weren't sought.", "left_out": "The energies have no zero-point or thermal part, and no spin–orbit coupling. The cell is neutral, and the surface has no defects but those named."}, "known_errors": ["Against 87 measured barriers on flat faces, mostly of metals, r²SCAN+rVV10's median error is 26% (0.08 eV), more often too high than too low, which misses our mark of 20%. Between cases that share an adatom or a substrate and differ by over 0.1 eV, it has the right order in 169 of 186 pairs, with a mean error of 47% of the mean difference. The measurements have errors too, and those of different laboratories sometimes differ severalfold. Only 9 of them aren't on metals (Ge(001), Si(001), TiO2(110), graphene), and there the median error is 31% (0.09 eV), or 26% in PBEsol.", "Against 26 measured adsorption energies of metal atoms, nearly all on metals, r²SCAN+rVV10's median error is 26% (0.53 eV; always guessing the measured median gives 15%), and it binds too strongly in 21. That misses our mark of 10%.", "A harder search from other starts, begun on another potential, was made for 19 random cases of this sort (4 slower ones, on the less symmetric faces above all, had not ended, and may do worse). It changed 1 of 18 barriers by over 0.03 eV (+0.12 eV), and 3 more had a value in only one of the searches. Rearranged structures are only met by chance, and it met one over 0.1 eV below the usual search's lowest in 4 of those cases. In one its lowest site was 0.1 eV (3%) lower.", "Thicker or wider slabs of this sort weren't tried with an adatom."], "meanings": "An adsorption energy is from the clean slab and the free atom, and is negative where the atom binds. A barrier for hopping is the highest saddle on the lowest route that was found from the adatom's lowest site to a copy of it, less that site's energy. A structure counts as rearranged, and not as a site, if an atom of the slab has left its place, or if the adatom lies over 2 Å below where it would touch the slab from above (by covalent radii).", "doubts": ["Some of these results are doubtful; see the notes after them."], "energies_eV": {"barrier for hopping, in the easiest direction": {"r²SCAN+rVV10": 1.668, "HSE06": 1.682}, "adsorption energy": {"r²SCAN+rVV10": -1.686, "rev-vdW-DF2": -1.685, "PBEsol": -2.02, "HSE06+D3(BJ)": -1.706}, "adsorption energy in the rearranged structure": {"r²SCAN+rVV10": -3.186}}, "not_found": ["rev-vdW-DF2 lacks a value where it didn't converge on such a point near the leading method's.", "PBEsol lacks a value where it didn't converge on such a point near the leading method's."], "agreement_between_methods": ["The barrier for hopping spans 0.014 eV among these 2 methods, or 1% of their mean size.", "The adsorption energy spans 0.335 eV among these 4 methods, or 19% of their mean size.", "They agree on the sign of each energy that more than one of them gives."], "routes_in_r²SCAN+rVV10": {"barrier for hopping, in the easiest direction": "Routes of this height span the whole plane. On the corrected potential one of them has 8 moves, of 2.5, 0.5, 1.3, 2.4, 1.8, 1.3, 0.5 and 2.5 Å, and advances by (-4.6, 1.6) Å."}, "sites_and_saddles_in_r²SCAN+rVV10": {"lowest site": {"nearest_neighbours_A": "1 O at 1.31, 1 Si at 1.98", "height_over_the_clean_slab's_outermost_atom_A": 0.74, "most_displaced_atom_of_the_slab": "O, by 1.18 Å, with its neighbours 1 B at 1.31, 1 Si at 1.65 Å", "adatom's_Bader_charge_e": 0.3, "adatom's_Hirshfeld_moment_muB": 0.65, "cell's_moment_muB": 1.0, "highest_filled_and_lowest_empty_level_at_the_sampled_k_points_from_the_vacuum_eV": {"r²SCAN+rVV10": [-5.19, -2.75], "HSE06+D3(BJ)": [-5.66, -2.41]}, "atoms_around_the_adatom_A": "B 0.00 0.00 0.00; O 1.30 0.22 0.04; Si -1.01 -0.95 -1.42; Si 2.16 -0.36 -1.24; O -2.52 -0.44 -1.11; O -0.76 -2.49 -1.00; O -1.67 2.16 -0.96; O 1.57 -0.43 -2.74; O 2.53 -1.85 -0.80; O -0.89 -0.81 -3.07; Si -2.79 1.11 -1.45; O 1.63 2.80 -0.91; O 3.34 0.73 -1.29; Si 0.50 -0.86 -3.89; Si 3.03 2.30 -1.52"}, "saddle of the hop": {"energy_over_the_lowest_site_eV": 1.668, "nearest_neighbours_A": "1 O at 1.93, 1 Si at 2.48", "height_over_the_clean_slab's_outermost_atom_A": 1.65, "most_displaced_atom_of_the_slab": "Si, by 0.15 Å", "adatom's_Bader_charge_e": 0.06, "adatom's_Hirshfeld_moment_muB": 0.7, "cell's_moment_muB": 1.0, "highest_filled_and_lowest_empty_level_at_the_sampled_k_points_from_the_vacuum_eV": {"r²SCAN+rVV10": [-4.87, -3.1], "HSE06+D3(BJ)": [-5.28, -2.67]}, "adatom's_rough_share_of_the_motion_along_the_path": 0.72, "atoms_around_the_adatom_A": "B 0.00 0.00 0.00; O 0.16 0.36 -1.89; Si -0.94 -0.85 -2.14; O -2.43 -0.52 -1.62; O -0.42 -2.33 -1.78; Si 0.06 1.94 -2.33; O -1.29 2.54 -1.75; O 1.33 2.69 -1.69; O 2.20 -2.13 -1.67; O 3.28 0.96 -1.74; Si 0.95 -2.92 -2.34; O -1.05 -0.86 -3.78"}, "other site 1": {"energy_over_the_lowest_site_eV": 0.082, "nearest_neighbours_A": "1 O at 1.32, 1 Si at 1.97", "height_over_the_clean_slab's_outermost_atom_A": 0.75, "most_displaced_atom_of_the_slab": "O, by 1.16 Å, with its neighbours 1 B at 1.32, 1 Si at 1.65 Å", "adatom's_Bader_charge_e": 0.29, "adatom's_Hirshfeld_moment_muB": 0.65, "cell's_moment_muB": 1.0, "highest_filled_and_lowest_empty_level_at_the_sampled_k_points_from_the_vacuum_eV": {"r²SCAN+rVV10": [-5.17, -2.67]}, "atoms_around_the_adatom_A": "B 0.00 0.00 0.00; O -1.27 -0.32 0.03; Si 1.27 -0.54 -1.40; Si -1.90 -1.15 -1.25; O 1.63 -2.03 -0.85; O 2.47 0.55 -1.28; O 0.72 2.59 -0.90; O -1.44 -0.85 -2.78; O 1.05 -0.68 -3.02; O -1.67 -2.70 -0.91; Si 2.13 2.11 -1.51; O -2.58 1.97 -1.01; O -3.42 -0.64 -1.14; Si -0.25 -1.04 -3.89; Si -3.68 0.91 -1.50"}, "other site 2": {"energy_over_the_lowest_site_eV": 0.124, "nearest_neighbours_A": "1 O at 1.31, 1 Si at 1.97", "height_over_the_clean_slab's_outermost_atom_A": 0.74, "most_displaced_atom_of_the_slab": "O, by 1.37 Å, with its neighbours 1 B at 1.31, 1 Si at 1.65 Å", "adatom's_Bader_charge_e": 0.32, "adatom's_Hirshfeld_moment_muB": 0.63, "cell's_moment_muB": 1.0, "highest_filled_and_lowest_empty_level_at_the_sampled_k_points_from_the_vacuum_eV": {"r²SCAN+rVV10": [-5.29, -2.79]}, "atoms_around_the_adatom_A": "B 0.00 0.00 0.00; O -0.87 0.97 0.10; Si 1.35 -0.31 -1.40; Si -0.91 2.02 -1.17; O 2.60 0.52 -0.76; O 1.66 -1.91 -1.26; O -0.94 -2.57 -0.84; O 0.32 3.02 -0.94; O -0.87 1.48 -2.71; O 1.35 -0.02 -3.03; Si 0.49 -2.97 -1.49; O -3.23 0.02 -1.07; O -2.41 2.58 -1.01; Si -3.51 1.53 -1.57"}, "rearranged structure": {"energy_over_the_lowest_site_eV": -1.5, "nearest_neighbours_A": "2 O at 1.36, 1 O at 1.38", "height_over_the_clean_slab's_outermost_atom_A": 0.55, "most_displaced_atom_of_the_slab": "Si, by 2.13 Å, with its neighbours 1 O at 1.61, 1 O at 1.65, 1 Si at 2.30 Å", "adatom's_Hirshfeld_moment_muB": 0.0, "cell's_moment_muB": 1.0, "highest_filled_and_lowest_empty_level_at_the_sampled_k_points_from_the_vacuum_eV": {"r²SCAN+rVV10": [-5.42, -3.31]}, "atoms_around_the_adatom_A": "B 0.00 0.00 0.00; O -0.09 -1.23 -0.58; O 1.17 0.69 -0.12; O -1.05 0.66 0.60; Si -1.53 1.92 -0.33; Si 2.47 0.44 -1.04; Si -1.03 -2.42 -1.11; Si -0.67 1.69 -2.45; O -0.34 0.24 -3.16; O 3.13 -0.96 -0.60; O -2.52 -2.25 -0.51; O 2.18 0.40 -2.62; O -0.90 3.39 -0.05; O -3.13 2.13 -0.24; O -0.43 -3.83 -0.61; O -1.14 -2.54 -2.73; O 3.53 1.62 -0.76; Si 1.14 0.09 -3.80"}}, "clean_surface": {"band_edges_on_a_Γ_centred_3x3_mesh_from_the_vacuum_eV": {"r²SCAN+rVV10": [-8.75, -2.25], "HSE06+D3(BJ)": [-9.68, -1.99]}, "the_same_at_the_k_points_of_the_adatom's_runs,_which_can_miss_the_edges": {"r²SCAN+rVV10": [-8.75, -2.25], "HSE06+D3(BJ)": [-9.68, -1.99]}}, "free_atom": {"moment_muB": {"r²SCAN+rVV10": 1.0, "rev-vdW-DF2": 1.0, "PBEsol": 1.0, "HSE06+D3(BJ)": 1.0}}, "notes_on_the_results": {"doubts": ["The search in r²SCAN+rVV10 ended with a site or path that DFT hadn't converged and that might change a barrier.", "In r²SCAN+rVV10 the routes are those of an earlier round of the search. The last round's corrected potential lost one of them, or put its site or top at a point that DFT hadn't converged, within 0.1 eV.", "r²SCAN+rVV10 converged on a lower saddle than the one given, which the search's last paths don't include, so it may have missed a lower route.", "The search met a structure in which the atom has gone beneath the surface, or displaced or reacted with its atoms, and which is 1.50 eV lower in r²SCAN+rVV10. So any barriers are those of a metastable adatom, and the barrier to that structure, which wasn't calculated, may be lower.", "In r²SCAN+rVV10 a path between sites that is lower than the hop leads down into a rearranged structure, on the corrected potential. It wasn't counted as a hop, so the atom may well sink or react before it hops, and no rates are given.", "At the rearranged structure an atom far from the adatom has moved by 0.4 Å, so its energy probably depends on the cell's size."]}, "run_times": ["r²SCAN+rVV10 relaxation of a clean slab (126 atoms): 133 s on 16 vCPUs (AMD EPYC).", "search for sites and paths on the learned potential PET-MAD-S v1.6.0 (127 atoms): 14,996 s on 16 vCPUs (Intel Xeon).", "r²SCAN+rVV10 single points that steer the search in the DFT code, 27 runs (127 atoms): 99 to 1,531 s each on 16 vCPUs (AMD EPYC, AMD EPYC 9755, Intel Xeon, Intel Xeon 6975P-C, Intel Xeon Platinum 8488C).", "search for sites and paths on the learned potential PET-MAD-S v1.6.0, corrected to the DFT points so far, 8 runs (127 atoms): 11,334 to 20,618 s each on 16 vCPUs (AMD EPYC, Intel Xeon).", "r²SCAN+rVV10 points that settle a minimum, and its search for lower states, in the DFT code, 2 runs (127 atoms): 492 to 1,221 s each on 16 vCPUs (Intel Xeon).", "r²SCAN+rVV10 points that settle a saddle, and its search for lower states, in the DFT code, 3 runs (127 atoms): 447 to 3,130 s each on 16 vCPUs (Intel Xeon).", "r²SCAN+rVV10 single points that steer the search in the DFT code, 32 runs (127 atoms): 10 to 24 s each on one H100.", "r²SCAN+rVV10 points that settle a minimum, and its search for lower states, in the DFT code, 6 runs (127 atoms): 56 to 126 s each on one H100.", "r²SCAN+rVV10 points that settle a saddle, and its search for lower states, in the DFT code, 16 runs (127 atoms): 46 to 128 s each on one H100.", "r²SCAN+rVV10 single point of a clean slab, with the search for lower states, in the DFT code (126 atoms): 94 s on 16 vCPUs (AMD EPYC).", "r²SCAN+rVV10 states of a free atom in the DFT code (1 atoms): 679 s on 8 vCPUs (AMD EPYC).", "r²SCAN+rVV10 single point of a clean slab, for its band edges, in the DFT code (126 atoms): 9 s on one H200.", "r²SCAN+rVV10 single points for the adatom's vibrations in the DFT code, 2 runs (127 atoms): 29 s each on one H100.", "rev-vdW-DF2 relaxation of a clean slab, 2 runs (126 atoms): 51 to 111 s each on 16 vCPUs (AMD EPYC).", "rev-vdW-DF2 single point of a clean slab, with the search for lower states, in the DFT code (126 atoms): 117 s on 16 vCPUs (AMD EPYC).", "rev-vdW-DF2 states of a free atom in the DFT code (1 atoms): 154 s on 8 vCPUs (AMD EPYC 9755).", "rev-vdW-DF2 points that settle a minimum, and its search for lower states, in the DFT code, 3 runs (127 atoms): 36 to 64 s each on one H100.", "rev-vdW-DF2 points that settle a saddle, and its search for lower states, in the DFT code, 3 runs (127 atoms): 76 to 124 s each on one H100.", "PBEsol relaxation of a clean slab, 2 runs (126 atoms): 35 to 86 s each on 16 vCPUs (AMD EPYC).", "PBEsol single point of a clean slab, with the search for lower states, in the DFT code (126 atoms): 106 s on 16 vCPUs (AMD EPYC).", "PBEsol states of a free atom in the DFT code (1 atoms): 92 s on 8 vCPUs (AMD EPYC).", "PBEsol points that settle a minimum, and its search for lower states, in the DFT code, 3 runs (127 atoms): 34 to 46 s each on one H100.", "PBEsol points that settle a saddle, and its search for lower states, in the DFT code, 3 runs (127 atoms): 72 to 96 s each on one H100.", "HSE06+D3(BJ) single point of a clean slab, with the search for lower states, in the DFT code (126 atoms): 33 s on one H200.", "HSE06+D3(BJ) states of a free atom in the DFT code (1 atoms): 229 s on 8 vCPUs (Intel Xeon).", "HSE06+D3(BJ) single point of a clean slab, for its band edges, in the DFT code (126 atoms): 13 s on one H100.", "HSE06+D3(BJ) single points, with the search for lower states, in the DFT code (127 atoms): 65 s on one H100."]}